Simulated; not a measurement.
{"material": "A free film of polar orthorhombic (Pca2₁) HfO2 with (100) faces, 6 layers of cations thick, in a 1×2 cell, at its crystal's own lattice, bare, doped with 1 × (2 La for Hf and 1 O vacancy) in the cell", "series": ["A free film of HfO2, 6 layers of cations thick, with 4 in each, at its crystal's own lattice, doped with 1 × (2 La for Hf and 1 O vacancy) in the cell. What changes is the phase and its face.", "A free film of polar orthorhombic (Pca2₁) HfO2 with (100) faces, 6 layers of cations thick, in a 1×2 cell, at its crystal's own lattice, bare, doped with 1 × (a dopant's neutral group) in the cell. What changes is the dopant.", "A free film of a compound in the phase polar orthorhombic (Pca2₁) with (100) faces, 6 layers of cations thick, in a 1×2 cell, at its crystal's own lattice, bare, doped with 1 × (2 La for the host's cation and 1 O vacancy) in the cell. What changes is the compound."], "method": "Plane-wave PAW DFT in VASP 6.6.1, with static nuclei and a 600 eV cutoff, on a neutral periodic film of Hf22La2O47 with 14 Å of vacuum and a dipole correction. It was cut from the crystal's r²SCAN+rVV10 structure (indexed on a cell of 5.225, 5.015 and 5.038 Å at 90.0°, 90.0° and 90.0°), with a face of 5.015 × 10.076 Å at 90.0°. Energies are on a 2×1 k-mesh that is shifted off Γ. Levels are on a 2×1 one with Γ, which can miss a band's edge, and so are HSE06's energies, as differences from r²SCAN+rVV10's. One-shot HSE06 is HSE06's energy and levels on r²SCAN+rVV10's orbitals, without self-consistency. There is no vibrational energy, substrate or electrode. The cell has 24 cation sites, 4 in each layer, so the dopants aren't dilute. At each depth the learned potential PET-MAD, with an electrostatic term of ours, searched their sites and surroundings, from the undoped film's r²SCAN+rVV10 structure. The dopants stay in the named layers of cations, or for an anion beside them, and anything that only balances their charge may lie about a layer further. The middle is only 2 layers under a face's, so it isn't the bulk. It is both central layers, which dopants may share, so the sign of the vacuum's step there can depend on which the search took. r²SCAN+rVV10 relaxed the lowest few, with every atom free and steps from PET-MAD, and the other functionals' values are single points on the lowest that keeps the phase, or failing that the lowest. For the solution energy the undoped film takes up 2 cations of hexagonal La2O3 and gives off 2 cations of monoclinic HfO2. By our own mark, a doped film keeps its phase if the bonds of the half of its cations that lie furthest from the dopants are, as vectors, within 0.16 Å of the undoped film's on average.", "known_errors": ["r²SCAN+rVV10's segregation energies, against 4 estimated from annealed surfaces (Y in ZrO2 and Al2O3, Ca in MgO and Mg in Al2O3): 143% off on average (our mark is 50%), and 3 are too large in size; 4 of 4 have the right sign. This missed our marks. Their trends across dopants, and the solution energies, are unchecked.", "The crystals' ionisation energies in HSE06, one-shot or self-consistent, against 9 from photoemission on oxides and GaN: 7% off on average (our mark is 10%), and 3 are too large in size; the changes between them are 71% off (mark 50%), and 24 of 27 go the right way. This missed our marks.", "A search with twice the effort, from another seed, found a lower form, by over 0.05 eV a cell, in 3 of 35 of the dopants' depths that keep their phase. The largest gain was 1.05 eV a cell, or 70% of their mean solution energy.", "In PBEsol, Quantum ESPRESSO's energies for each area differ from VASP's by 1.1% on average, in 82 of our bare films.", "On average over the 348 of our bare HfO2 films that had both, one-shot HSE06 differs from self-consistent HSE06 by 0.3% in the energy for each area, +0.05 eV (+0.6%) in the ionisation energy and +0.13 eV (+2.5%) in the gap.", "Another code, our DFT code, with its own PAW files, puts the polar, antipolar and tetragonal crystals' r²SCAN+rVV10 energies over the monoclinic's within 2.1 meV per cation of VASP's, and within 3.5%.", "A dopant's own empty level may be further off. One-shot gaps are wider than self-consistent ones by 10% in TiO2, 32% in CeO2, and within 5% of them in our other compounds that had both.", "A doped film often has several nearly tied forms, and which is lowest can change the vacuum's step by 1 eV, or as much as its whole size."], "doubts": ["Some of these results are doubtful; see the notes after them."], "thickness_at_the_crystal's_density_nm": 1.57, "segregation_energy_eV_per_La": {"about": "The film's energy with the dopants there, over that with them in its middle.", "in the top layer": {"r²SCAN+rVV10": -1.545, "r²SCAN": -1.469, "PBEsol": -1.385, "LDA": -1.526, "one-shot HSE06": -1.381, "methods_agree_on_the_sign": "yes"}, "in the second layer": {"r²SCAN+rVV10": -0.804, "r²SCAN": -0.77, "PBEsol": -0.845, "LDA": -0.96, "one-shot HSE06": -0.818, "methods_agree_on_the_sign": "yes"}}, "about_the_edges": "Against the vacuum beside each face. The film's own edges are its last filled and first empty levels, wherever in the film they lie.", "the_undoped_film's_own_edges_eV": {"r²SCAN+rVV10": {"top": {"ionisation_energy": 7.66, "electron_affinity": 3.38}, "bottom": {"ionisation_energy": 7.66, "electron_affinity": 3.38}, "gap": 4.29}, "one-shot HSE06": {"top": {"ionisation_energy": 8.44, "electron_affinity": 2.91}, "bottom": {"ionisation_energy": 8.43, "electron_affinity": 2.9}, "gap": 5.53}}, "about_the_sites": "Coordinations are Hoppe's effective ones, with their weighted bond lengths, and charges are Bader's. A vacancy's place is the undoped film's O site that is left over when the others are paired with the doped film's anions. Those often move so that two or more sites share the vacancy, and another of them, a few Å away, could then as well have been given.", "with_the_dopants": {"in the top layer": {"search": "PET-MAD relaxed 808 starts, of which 169 left the phase, and r²SCAN+rVV10 relaxed 4. Of PET-MAD's starts, 12 came from the forms that like dopants or hosts take. The others ended -0.60 (out of the phase), +0.00 and +0.06 eV from this one.", "r²SCAN+rVV10_change_in_the_bonds_far_from_them_A": 0.05, "that_change_in_each_layer_from_the_top_A": [0.96, 0.41, 0.17, 0.07, 0.05, 0.03], "solution_energy_eV_per_La": {"r²SCAN+rVV10": -0.558, "r²SCAN": -0.529, "PBEsol": -0.53, "LDA": -0.65, "one-shot HSE06": -0.519, "methods_agree_on_the_sign": "yes"}, "change_from_the_undoped_film_in_the_top's_vacuum_over_the_bottom's_eV": {"r²SCAN+rVV10": -2.11, "r²SCAN": -2.12, "PBEsol": -2.02, "LDA": -2.03}, "the_film's_own_edges_eV": {"r²SCAN+rVV10": {"top": {"ionisation_energy": 5.57, "electron_affinity": 1.81}, "bottom": {"ionisation_energy": 7.67, "electron_affinity": 3.91}, "gap": 3.76}, "one-shot HSE06": {"top": {"ionisation_energy": 6.34, "electron_affinity": 1.62}, "bottom": {"ionisation_energy": 8.45, "electron_affinity": 3.73}, "gap": 4.72}}, "r²SCAN+rVV10_sites": [{"what": "La", "depth_under_the_top_layer_A": -0.58, "coordination": 4.4, "bond_A": 2.344, "bader_charge_e": 2.12}, {"what": "La", "depth_under_the_top_layer_A": -0.01, "distances_to_those_before_A": [4.32], "coordination": 5.7, "bond_A": 2.417, "bader_charge_e": 2.15}, {"what": "O vacancy", "depth_under_the_top_layer_A": -0.93, "distances_to_those_before_A": [2.72, 2.03]}]}, "in the second layer": {"search": "PET-MAD relaxed 842 starts, of which 123 left the phase, and r²SCAN+rVV10 relaxed 5. Of PET-MAD's starts, 12 came from the forms that like dopants or hosts take. The others ended +0.83, +0.89, +0.92 (out of the phase) and +1.06 eV from this one.", "r²SCAN+rVV10_change_in_the_bonds_far_from_them_A": 0.03, "that_change_in_each_layer_from_the_top_A": [0.99, 0.56, 0.13, 0.04, 0.02, 0.01], "solution_energy_eV_per_La": {"r²SCAN+rVV10": 0.183, "r²SCAN": 0.17, "PBEsol": 0.01, "LDA": -0.084, "one-shot HSE06": 0.044, "methods_agree_on_the_sign": "no"}, "change_from_the_undoped_film_in_the_top's_vacuum_over_the_bottom's_eV": {"r²SCAN+rVV10": -0.12, "r²SCAN": -0.11, "PBEsol": -0.11, "LDA": -0.11}, "the_film's_own_edges_eV": {"r²SCAN+rVV10": {"top": {"ionisation_energy": 7.56, "electron_affinity": 3.27}, "bottom": {"ionisation_energy": 7.67, "electron_affinity": 3.38}, "gap": 4.29}, "one-shot HSE06": {"top": {"ionisation_energy": 8.33, "electron_affinity": 2.78}, "bottom": {"ionisation_energy": 8.45, "electron_affinity": 2.89}, "gap": 5.56}}, "r²SCAN+rVV10_sites": [{"what": "La", "depth_under_the_top_layer_A": 2.48, "coordination": 6.7, "bond_A": 2.401, "bader_charge_e": 2.19}, {"what": "La", "depth_under_the_top_layer_A": 2.57, "distances_to_those_before_A": [4.72], "coordination": 5.8, "bond_A": 2.387, "bader_charge_e": 2.14}, {"what": "O vacancy", "depth_under_the_top_layer_A": 1.2, "distances_to_those_before_A": [4.22, 2.27]}]}, "in the middle": {"search": "PET-MAD relaxed 811 starts, of which 459 left the phase, and r²SCAN+rVV10 relaxed 4. Of PET-MAD's starts, 15 came from the forms that like dopants or hosts take. The others ended -0.35 (out of the phase), +0.08 (out of the phase) and +0.10 eV from this one.", "r²SCAN+rVV10_change_in_the_bonds_far_from_them_A": 0.15, "that_change_in_each_layer_from_the_top_A": [0.39, 0.46, 0.44, 0.12, 0.06, 0.03], "solution_energy_eV_per_La": {"r²SCAN+rVV10": 0.987, "r²SCAN": 0.94, "PBEsol": 0.855, "LDA": 0.876, "one-shot HSE06": 0.861, "methods_agree_on_the_sign": "yes"}, "change_from_the_undoped_film_in_the_top's_vacuum_over_the_bottom's_eV": {"r²SCAN+rVV10": -0.8, "r²SCAN": -0.8, "PBEsol": -0.73, "LDA": -0.73}, "the_film's_own_edges_eV": {"r²SCAN+rVV10": {"top": {"ionisation_energy": 6.87, "electron_affinity": 3.5}, "bottom": {"ionisation_energy": 7.67, "electron_affinity": 4.3}, "gap": 3.36}, "one-shot HSE06": {"top": {"ionisation_energy": 7.64, "electron_affinity": 3.07}, "bottom": {"ionisation_energy": 8.44, "electron_affinity": 3.87}, "gap": 4.57}}, "r²SCAN+rVV10_sites": [{"what": "La", "depth_under_the_top_layer_A": 5.57, "coordination": 6.2, "bond_A": 2.387, "bader_charge_e": 2.1}, {"what": "La", "depth_under_the_top_layer_A": 5.38, "distances_to_those_before_A": [3.46], "coordination": 5.8, "bond_A": 2.372, "bader_charge_e": 2.12}, {"what": "O vacancy", "depth_under_the_top_layer_A": 4.36, "distances_to_those_before_A": [2.03, 2.1]}]}}, "r²SCAN+rVV10_structure_with_the_dopants_in_the_top_layer": {"cell_A": [[5.015, 0.0, 0.0], [0.0, 10.076, 0.0], [0.0, 0.0, 29.6]], "fractional_positions": {"O": "0.8094 0.2987 0.7634; 0.3138 0.7910 0.7495; 0.3433 0.4697 0.7412; 0.8631 0.6121 0.7215; 0.9524 0.0722 0.7066; 0.4890 0.2751 0.6806; 0.9859 0.3281 0.6702; 0.5035 0.7616 0.6671; 0.5049 0.0084 0.6663; 0.0098 0.7811 0.6613; 0.5174 0.5214 0.6605; 0.0488 0.0571 0.6100; 0.0755 0.5456 0.6099; 0.5578 0.2454 0.5926; 0.5036 0.7531 0.5829; 0.5322 0.4993 0.5768; 0.4920 0.9919 0.5729; 0.0070 0.7805 0.5712; 0.0681 0.3042 0.5703; 0.9363 0.0399 0.5170; 0.9270 0.5399 0.5165; 0.4613 0.2384 0.5021; 0.4431 0.7384 0.4982; 0.4617 0.4872 0.4903; 0.4735 0.9865 0.4850; 0.9401 0.2865 0.4795; 0.9289 0.7869 0.4764; 0.0527 0.5342 0.4269; 0.0473 0.0333 0.4257; 0.5252 0.2359 0.4131; 0.5286 0.7350 0.4110; 0.5214 0.4840 0.3999; 0.5124 0.9835 0.3961; 0.0469 0.2814 0.3894; 0.0491 0.7800 0.3868; 0.9426 0.5230 0.3360; 0.9475 0.0210 0.3347; 0.4713 0.2303 0.3255; 0.4644 0.7306 0.3242; 0.4732 0.4789 0.3067; 0.4809 0.9772 0.3033; 0.9547 0.2634 0.3002; 0.9469 0.7649 0.2976; 0.9972 0.4923 0.2441; 0.0020 0.9951 0.2427; 0.4921 0.2293 0.2377; 0.4855 0.7238 0.2366", "La": "0.2117 0.2256 0.7419; 0.7449 0.8694 0.7227", "Hf": "0.7121 0.4267 0.7162; 0.2545 0.6459 0.7084; 0.7693 0.1474 0.6496; 0.3002 0.3777 0.6255; 0.7535 0.6559 0.6243; 0.2859 0.8904 0.6240; 0.2424 0.1286 0.5483; 0.2498 0.6186 0.5456; 0.7285 0.3644 0.5364; 0.7125 0.8687 0.5315; 0.7348 0.1165 0.4568; 0.7268 0.6131 0.4565; 0.2615 0.3621 0.4464; 0.2584 0.8607 0.4437; 0.2520 0.6105 0.3669; 0.2456 0.1128 0.3667; 0.7285 0.3584 0.3567; 0.7264 0.8577 0.3551; 0.7331 0.6103 0.2747; 0.7394 0.1107 0.2744; 0.2514 0.3540 0.2693; 0.2508 0.8530 0.2677"}}, "notes_on_the_results": {"doubts": ["The film with the dopants in the top layer is only metastable. Another, in which the bonds far from them change by 0.38 Å, lies 0.60 eV a cell lower in r²SCAN+rVV10. No barrier towards the lower film was calculated, so this one may only rest on a shoulder on the way there.", "PET-MAD hasn't shown that the film with the dopants in the second layer returns to its phase with the host's own atoms put back, so its values may include a lasting rearrangement of the host.", "The film with the dopants in the middle is only metastable. Another, in which the bonds far from them change by 0.34 Å, lies 0.35 eV a cell lower in r²SCAN+rVV10. No barrier towards the lower film was calculated, so this one may only rest on a shoulder on the way there.", "With the dopants in the middle, the bonds of a face's layer change by 0.39 Å, though the film passes our mark, so the values that count from it include that rearrangement.", "The undoped film may have such a lower form too, whether or not its own record has found one, so this doesn't show that the dopants cause it."]}, "run_times": ["a crystal's r²SCAN+rVV10 relaxation in VASP, with steps from PET-MAD, 2 runs (5 to 12 atoms): 430 to 461 s each on 8 vCPUs (AMD EPYC).", "a search of the faces with the learned potential PET-MAD, 4 runs (36 to 72 atoms): 100 to 260 s each on 16 vCPUs (AMD EPYC, Intel Xeon).", "a film's r²SCAN+rVV10 relaxation in VASP, with steps from PET-MAD, 33 runs (36 to 72 atoms): 747 to 4,716 s each on 16 vCPUs (AMD EPYC, Intel Xeon).", "a search of the dopants' sites with the learned potential PET-MAD, 12 runs (71 atoms): 272 to 668 s each on 32 vCPUs (AMD EPYC, Intel Xeon).", "a search of the dopants' sites with the learned potential PET-MAD, 9 runs (71 atoms): 23 to 117 s each on 8 vCPUs (AMD EPYC, Intel Xeon).", "a film's single points in VASP, in r²SCAN+rVV10, r²SCAN, PBEsol and the LDA, with Bader's charges by critic2, 4 runs (71 to 72 atoms): 1,417 to 1,765 s each on 16 vCPUs (AMD EPYC, Intel Xeon).", "a film's one-shot HSE06 single point in VASP, after one in r²SCAN+rVV10, 4 runs (71 to 72 atoms): 693 to 1,602 s each on 16 vCPUs (AMD EPYC, Intel Xeon).", "a crystal's single points in VASP, in r²SCAN+rVV10, r²SCAN, PBEsol and the LDA, with Bader's charges by critic2, 2 runs (5 to 24 atoms): 186 to 468 s each on 8 vCPUs (AMD EPYC).", "a crystal's one-shot HSE06 single point in VASP, after one in r²SCAN+rVV10, 3 runs (5 to 24 atoms): 135 to 284 s each on 8 vCPUs (AMD EPYC).", "a crystal's r²SCAN+rVV10 relaxation in VASP, with steps from PET-MAD (12 atoms): 473 s on 16 vCPUs (AMD EPYC).", "a crystal's single points in VASP, in r²SCAN+rVV10, r²SCAN, PBEsol and the LDA, with Bader's charges by critic2 (12 atoms): 176 s on 16 vCPUs (AMD EPYC)."]}